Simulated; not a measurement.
{"formula": "C6H15F4NS", "space_group": "P-1", "property": "relaxed structure and formation energy", "method": {"name": "r²SCAN+rVV10", "program": "dft", "known_error": "On molecular and organic crystals with hydrogen in our tests, none with a Hubbard U, it put 14 formation energies 0.1 eV per atom below their measured enthalpies, and made volumes 5% too small, on average. Its competing phases and elements may have used any of our builds. Put on one zero, their energies agreed within 0.13 meV per atom in nine of ten, but about one magnetic run in fifty ended in another state."}, "notes": ["A learned potential took the relaxation's first steps, and DFT finished it. No distortion of lower symmetry was looked for, except any that an order of spins or orbitals brings, so the crystal may be unstable against one.", "The hull is built from a list of measured and predicted phases of these elements, in the same method. Most of those were relaxed by a learned potential and then loosely by DFT, which in a few left the potential's cell as it was.", "The formation energy leaves out zero-point energy, which matters with so much hydrogen.", "The cohesive energy is relative to free atoms, and not to free molecules.", "An organic compound can lie far above the hull and still keep, since its bonds change only over high barriers.", "The groups are judged by their atoms' distances, and leave out bonds to metals.", "A label such as C1 counts that element's sites, in the structure's order.", "The formation energy is relative to graphite, H₂ molecules, N₂ molecules, orthorhombic S₈ and F₂ molecules.", "Our list of phases has no other structure of this formula, so none was compared.", "In a crystal of molecules, the gap in r²SCAN+rVV10 was typically 35 to 45% narrower than by G₀W₀ in our tests."], "values": {"formation_energy_eV_per_atom": -0.483, "energy_above_hull_meV_per_atom": 220, "cohesive_energy_eV_per_atom": 3.92, "band_gap_eV": 4.24, "gap_is_direct": false, "least_direct_gap_eV": 4.28, "density_g_per_cm3": 1.58, "volume_Å3_per_atom": 8.13, "magnetic_order": "none", "covalent_groups_of_non_metals_per_formula_unit": {"C6H15N": 1, "SF4": 1}, "dimensions_of_bonding": 0, "is_polar": false, "nearest_neighbours_Å": {"C–H": 1.09, "C–N": 1.48, "S–F": 1.59}, "neighbours": {"C1, C4 and C6": "3 H at 1.09 Å and 1 C at 1.52 Å", "C2, C3 and C5": "2 H at 1.09 to 1.10 Å (106 to 107° apart), 1 N at 1.48 Å and 1 C at 1.52 Å (N–C–C 115°)", "H1, H2, H3, H4, H5, H6, H7, H8, H9, H10, H11, H12, H13, H14 and H15": "1 C at 1.09 to 1.10 Å", "N": "3 C at 1.48 Å", "S": "4 F at 1.59 to 1.72 Å", "F1, F2, F3 and F4": "1 S at 1.59 to 1.72 Å"}, "lowest_mixture_of_other_formulas": [{"formula": "NH4(HF)3F", "space_group": "R3c", "share_of_atoms": 0.444, "formation_energy_eV_per_atom": -1.365, "structure_is_from": "the Materials Project"}, {"formula": "CH4", "space_group": "I-43m", "share_of_atoms": 0.37, "formation_energy_eV_per_atom": -0.258, "structure_is_from": "the Materials Project"}, {"formula": "C", "share_of_atoms": 0.148}, {"formula": "S", "share_of_atoms": 0.037}], "energy_above_that_mixture_meV_per_atom": 220}, "measured": ["Measured at 153 K: a = 6.878 Å, b = 7.761 Å, c = 9.790 Å, α = 73.13°, β = 80.18° and γ = 72.90° (Goettel et al., Chemical Communications, 2012; COD 7108275). The relaxed volume is 7.8% smaller. In the measured cell, the relaxed fractional coordinates put every atom but H within 0.19 Å of its measured place, and every H within 0.26 Å. A measured place of H is often rough, above all where it was found with X-rays, which hardly see H and put it too near the atom that it is bonded to. One S atom's 4 nearest F in the measured crystal lie at a mean of 1.63 Å, and in the relaxed one the same atoms lie at a mean of 1.67 Å. Either the calculation or the measurement may be at fault, since published coordinates are often much less sure than the cell.", "Measured: volume 8.81 Å³/atom (153 K, diffraction)."], "structure": {"cell": {"a": 6.714, "b": 7.556, "c": 9.497, "alpha": 72.99, "beta": 80.6, "gamma": 72.95}, "sites": [["C", "2i", 0.0468, 0.4317, 0.2673], ["C", "2i", 0.1108, 0.1475, 0.7323], ["C", "2i", 0.1642, 0.4676, 0.6684], ["C", "2i", 0.1809, 0.935, 0.8077], ["C", "2i", 0.2734, 0.2358, 0.9043], ["C", "2i", 0.3899, 0.3638, 0.9336], ["H", "2i", 0.0485, 0.7949, 0.2235], ["H", "2i", 0.0423, 0.4319, 0.1529], ["H", "2i", 0.0891, 0.2826, 0.3316], ["H", "2i", 0.0758, 0.8659, 0.781], ["H", "2i", 0.1061, 0.1683, 0.614], ["H", "2i", 0.118, 0.2556, 0.9653], ["H", "2i", 0.1723, 0.4939, 0.272], ["H", "2i", 0.1558, 0.4705, 0.554], ["H", "2i", 0.1711, 0.907, 0.9278], ["H", "2i", 0.2807, 0.5426, 0.6669], ["H", "2i", 0.3058, 0.5153, 0.9041], ["H", "2i", 0.3395, 0.8685, 0.769], ["H", "2i", 0.3562, 0.0867, 0.9466], ["H", "2i", 0.4086, 0.3219, 0.0517], ["H", "2i", 0.4551, 0.6524, 0.1253], ["N", "2i", 0.2459, 0.2638, 0.7472], ["S", "2i", 0.4491, 0.8643, 0.3784], ["F", "2i", 0.2206, 0.9278, 0.47], ["F", "2i", 0.3303, 0.9713, 0.2156], ["F", "2i", 0.3931, 0.6758, 0.3747], ["F", "2i", 0.4479, 0.2665, 0.4572]], "relaxed_in": "r²SCAN+rVV10", "before_relaxation": {"source": "a measured one from the Crystallography Open Database", "space_group": "P-1", "cell": {"a": 6.878, "b": 7.761, "c": 9.79, "alpha": 73.13, "beta": 80.18, "gamma": 72.9}, "sites": [["C", "2i", 0.0397, 0.4385, 0.2727], ["C", "2i", 0.1177, 0.1479, 0.7405], ["C", "2i", 0.1687, 0.4584, 0.6702], ["C", "2i", 0.1871, 0.9426, 0.8138], ["C", "2i", 0.2695, 0.2458, 0.9024], ["C", "2i", 0.3851, 0.371, 0.9264], ["H", "2i", 0.0221, 0.802, 0.2178], ["H", "2i", 0.035, 0.4382, 0.1733], ["H", "2i", 0.0757, 0.3099, 0.3317], ["H", "2i", 0.0991, 0.8761, 0.7929], ["H", "2i", 0.1098, 0.1611, 0.6378], ["H", "2i", 0.1309, 0.2732, 0.9531], ["H", "2i", 0.1426, 0.5012, 0.2764], ["H", "2i", 0.1606, 0.4591, 0.57], ["H", "2i", 0.1783, 0.926, 0.9176], ["H", "2i", 0.2684, 0.5289, 0.668], ["H", "2i", 0.3098, 0.5016, 0.8924], ["H", "2i", 0.3287, 0.8926, 0.7784], ["H", "2i", 0.3394, 0.1148, 0.9466], ["H", "2i", 0.3997, 0.3433, 0.0289], ["H", "2i", 0.4793, 0.6506, 0.1266], ["N", "2i", 0.249, 0.263, 0.7512], ["S", "2i", 0.4398, 0.8702, 0.3737], ["F", "2i", 0.2244, 0.9384, 0.4586], ["F", "2i", 0.3271, 0.9655, 0.22], ["F", "2i", 0.3911, 0.6866, 0.374], ["F", "2i", 0.4661, 0.2469, 0.468]]}}, "notes_on_the_results": {"notes": ["Its volume ends 8% smaller than in the measured structure from which it began. The calculation leaves out thermal and zero-point expansion.", "The strongest bonds, judged by their lengths, form separate C₆H₁₅N and SF₄ groups, and the shortest contact between those is H–H at 2.20 Å. That joins two of one kind of part, and not parts of different kinds. Between atoms other than H it is N–S at 2.30 Å.", "The relaxed crystal is itself among the listed phases, and the Materials Project or the COD lists a sample in its space group.", "No moments survive from a start with parallel spins.", "The band gap is indirect, from the zone-boundary point k = (0, 0, 0.5) to a point near k = (0.27, 0.53, 0.38). The least direct gap lies at a point near k = (0.19, 0.51, 0.22). Here k is in the reciprocal axes of the conventional cell."]}, "run_times": {"relaxation_and_ground_state": ["The learned potential PET-MAD, first guess at the structure, which DFT may not use (54 atoms): 32 s on 4 vCPUs (Intel Xeon).", "r²SCAN+rVV10 single point (54 atoms, 24 k-points, spin-polarised): 15 s on 16 vCPUs (AMD EPYC).", "r²SCAN+rVV10 relaxation, 2 runs (54 atoms): 19 s (100 k-points, 2 steps) and 34 s (24 k-points, 13 steps) on 16 vCPUs (AMD EPYC).", "r²SCAN+rVV10 single point with band energies, 3 runs (54 atoms, 24 k-points): from 11 s (bands at 30 k-points) to 20 s (bands at 37 k-points) on 16 vCPUs (AMD EPYC), summing to 47 s.", "Together these used 33 vCPU-minutes."]}}